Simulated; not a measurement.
{"formula": "ZnSb2F8", "space_group": "C2/m", "property": "spin–orbit splittings at the band edges", "method": {"name": "r²SCAN with spin–orbit coupling", "program": "dft", "known_error": "In our tests on 11 semiconductors with no atom heavier than tellurium, r²SCAN's split-off energies were typically 5% under the measured ones (in Carrier and Wei, arXiv:cond-mat/0403409), while its gaps are usually too narrow, and its spin splittings have had only one test against measurement (Sakano et al., arXiv:1205.3005)."}, "notes": ["The bands, and so the gap, were made self-consistent with spin–orbit coupling, with no atom moved.", "The crystal has an inversion, which with time reversal keeps every level twofold, so no band's spins are split.", "Coordinates of k are in the reciprocal axes of the conventional cell.", "The remaining notes are on the crystal's structure and ground state.", "The gap of a halide in r²SCAN+rVV10 is typically 25 to 35% too narrow, by our tests."], "structure": {"cell": {"a": 9.212, "b": 6.92, "c": 5.092, "beta": 107.15}, "sites": [["Zn", "2a", 0, 0, 0], ["Sb", "4i", 0.337, 0, 0.688], ["F", "4i", 0.1293, 0, 0.7305], ["F", "4i", 0.3919, 0, 0.0964], ["F", "8j", 0.142, 0.1985, 0.229]], "relaxed_in": "r²SCAN+rVV10", "starting_structure": "a calculated one from the Alexandria database"}, "values": {"r²SCAN_gap_without_the_coupling_eV": 4.83, "r²SCAN_gap_with_the_coupling_eV": 4.79, "valence_top_at": "near k = (0.27, 0.45, −0.25)", "conduction_bottom_at": "near k = (0, 0.53, 0)", "valence_spin_splitting_meV": 0, "valence_spin_splitting_coefficient_α_eV_Å": 0, "conduction_spin_splitting_meV": 0, "conduction_spin_splitting_coefficient_α_eV_Å": 0}, "ground_state": {"method": "r²SCAN+rVV10", "program": "dft", "energy_above_hull_meV_per_atom": 24, "magnetic_order": "none"}, "notes_on_the_results": {"notes": ["Without the coupling, neither edge is a threefold level that lies clear of the other bands, so no split-off energy is given."]}, "run_times": {"this_property": ["r²SCAN single point, 2 runs (11 atoms): 4 s (60 k-points) and 18 s (256 k-points) on 4 vCPUs (Intel Xeon).", "r²SCAN single point with band energies, 3 runs (11 atoms, 60 k-points): from 10 s (bands at 15 k-points) to 13 s (bands at 38 k-points) on 4 vCPUs (Intel Xeon), summing to 36 s.", "r²SCAN+SOC single point with band energies (11 atoms, 60 k-points, with a search for the band edges over many further k-points): 11 s on 16 vCPUs (AMD EPYC).", "Together these used 6.8 vCPU-minutes."]}}